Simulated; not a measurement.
{"material": "Cu(001) on TiO₂(001) (brookite structure)", "family": "metal films on oxides and halides", "design": {"metal": "Cu(001)", "substrate": "brookite-TiO2(001)"}, "interface": "Cu(001) on TiO₂(001) (brookite structure)", "metal_structure": "fcc", "model": "A clean film on a clean face, at 0 K. It is strained to a common cell with at least six of its atoms to a layer, and never to a smaller one or a multiple of that, even where the two lattices match, so it usually meets the face at many different sites. The work of adhesion is the work to part them, or twice the metal's surface energy if that is less. The contact angle follows from it by the Young–Dupré equation.", "method": "r²SCAN+rVV10 with PAW at 450 eV, in the DFT code. The learned potential PET-MAD searched for the face's reconstruction and the film's placing, and DFT relaxed the lowest that it found, with the ceramic's lower half held and the film's outer layers rigid. There is no dipole correction. Each material's crystal and surface energy, and an insulator's band edges, were calculated once beforehand, and aren't among this design's timed runs.", "check_against_measurements": {"summary": "The work of adhesion was compared with published wetting, mostly read at second hand (Harding 1970, Ogino 1973, Li 1992, Gladkikh 2015, and others). Nearly all is of liquid drops, whose works were divided by 0.78, the median ratio of the liquids' measured tensions to the calculated surface energies. On 46 pairs, changes were 0.73 J/m² off, against 0.84 for predicting none, but changes of substrate alone were no better than predicting none, and Fe, Co and Ni on silica came out about 1 J/m² too low. So the least change is supported only for a change of metal. A single contact angle, fitted to all pairs, does better, at 0.60. Pairs that reacted in the laboratory were left out, though some are allowed here, such as Ti on MgO. The angle was not scored, and the height and the barrier are unchecked. Three pairs that were found later, on Y₂O₃ and BaTiO₃, were missed by 0.4 to 0.6 J/m², and leave those figures nearly as they are. Only 16 of the listed crystals were compared, so the rest are unchecked, as are films of Sb, Bi and compounds.", "properties": {"work of adhesion": {"bar": "missed, with an error in a change of 0.73 J/m² where at most 0.45 was allowed, and 73% of signs right where 80% were needed", "least_change_taken_as_resolved": "0.8 J/m²"}}, "failed": {"a work of adhesion's change between two substrates": "an error in a change of 0.68 J/m², against a bar of 0.45 and 0.60 for predicting no change"}}, "known_limit": "The work to part is the strained film's, while the metal's surface energy is the unstrained one. The contact angle, the cap on the work of adhesion and any interface energy therefore mix the two, and may be biased where the strain changes the film's area by over 5%, as it does in this cell. The size of that bias wasn't calculated.", "warnings": ["A barrier below about 1 eV may be no barrier at all, since r²SCAN's Fermi level stops near its own conduction edge, which lies up to 0.8 eV below HSE06's.", "There is no Hubbard U, and no spin unless the metal is a magnet, so electrons that pass to the oxide's cations are poorly described."], "work_of_adhesion_J_per_m2": 1.13, "work_to_part_J_per_m2": 1.13, "work_to_part_before_sides_relax_J_per_m2": 1.45, "work_to_part_by_PET_MAD_J_per_m2": 0.86, "given_back_as_sides_relax_J_per_m2": {"film": 0.06, "ceramic": 0.26}, "contact_angle_degrees": 116, "metal_surface_energy_J_per_m2": 2.02, "ceramic_surface_energy_mean_of_both_faces_J_per_m2": 1.31, "first_layer_above_highest_ceramic_atom_angstrom": 1.72, "first_layer_to_nearest_ceramic_atom": {"Cu–O": {"least_angstrom": 1.96, "mean_angstrom": 2.39, "film_atoms": 14, "film_atoms_near_the_least": 9, "near_means_within_angstrom": 0.35}, "Cu–Ti": {"least_angstrom": 2.54, "mean_angstrom": 2.94, "film_atoms": 14, "film_atoms_near_the_least": 6, "near_means_within_angstrom": 0.35}}, "in_the_top_angstrom_of_a_cell_of_the_bare_face": "4 O and 2 Ti", "area_angstrom2": 93.9, "film_principal_strains": [0.0405, 0.017], "angle_as_laid_between_film_shortest_in_plane_bond_and_face_shortest_repeat_degrees": 0.0, "k_mesh": [5, 2, 1], "electron_barrier_with_HSE06_edges_eV": 0.52, "ceramic_HSE06_gap_on_its_mesh_eV": 3.87, "barrier_range_over_the_middle_atoms_eV": 0.48, "barrier_definition": "The bulk's HSE06 conduction edge, lined up on the electrostatic potential at the slab's middle atoms, less the slab's r²SCAN+rVV10 Fermi level. The range is the span of those atoms' line-ups. That span is between single sites of a thin, relaxed slab, and isn't the mean's error. In 173 test designs the innermost atoms alone moved the mean by at most about 0.25 eV.", "bulk_HSE06_and_r2SCAN_edges_seconds_on_16_CPUs": 169, "crystals": ["TiO₂ is indexed in Pbca, with a = 5.121 Å, b = 9.170 Å, c = 5.443 Å, as DFT relaxed it. It started from the Crystallography Open Database's entry 9009087, which PET-MAD relaxed first."], "structure_relaxed_by_PET_MAD": {"cell_angstrom": [[5.121, 0.0, 0.0], [0.0, 18.339, 0.0], [0.0, 0.0, 28.095]], "elements": ["O", "O", "O", "O", "O", "O", "O", "O", "Ti", "Ti", "Ti", "Ti", "Ti", "Ti", "Ti", "Ti", "O", "O", "O", "O", "O", "O", "O", "O", "O", "O", "O", "O", "O", "O", "O", "O", "Ti", "Ti", "Ti", "Ti", "Ti", "Ti", "Ti", "Ti", "O", "O", "O", "O", "O", "O", "O", "O", "O", "O", "O", "O", "O", "O", "O", "O", "Ti", "Ti", "Ti", "Ti", "Ti", "Ti", "Ti", "Ti", "O", "O", "O", "O", "O", "O", "O", "O", "O", "O", "O", "O", "O", "O", "O", "O", "Ti", "Ti", "Ti", "Ti", "Ti", "Ti", "Ti", "Ti", "O", "O", "O", "O", "O", "O", "O", "O", "Cu", "Cu", "Cu", "Cu", "Cu", "Cu", "Cu", "Cu", "Cu", "Cu", "Cu", "Cu", "Cu", "Cu", "Cu", "Cu", "Cu", "Cu", "Cu", "Cu", "Cu", "Cu", "Cu", "Cu", "Cu", "Cu", "Cu", "Cu", "Cu", "Cu", "Cu", "Cu", "Cu", "Cu", "Cu", "Cu", "Cu", "Cu", "Cu", "Cu", "Cu", "Cu", "Cu", "Cu", "Cu", "Cu", "Cu", "Cu", "Cu", "Cu", "Cu", "Cu", "Cu", "Cu", "Cu", "Cu"], "positions_angstrom": [[0.576, 4.658, 5.5], [0.576, 13.828, 5.5], [1.985, 0.072, 5.5], [1.985, 9.242, 5.5], [2.926, 6.68, 5.737], [2.926, 15.849, 5.737], [4.757, 2.095, 5.736], [4.757, 11.265, 5.736], [3.199, 1.218, 6.2], [3.199, 10.387, 6.2], [4.484, 5.803, 6.2], [4.484, 14.973, 6.2], [2.072, 7.882, 6.796], [2.072, 17.052, 6.796], [0.49, 3.297, 6.796], [0.49, 12.467, 6.796], [2.233, 2.518, 7.031], [2.233, 11.688, 7.031], [0.328, 7.103, 7.031], [0.328, 16.273, 7.031], [4.106, 4.498, 7.357], [4.106, 13.668, 7.357], [3.577, 9.082, 7.356], [3.577, 18.252, 7.356], [1.58, 4.518, 8.391], [1.58, 13.688, 8.391], [0.981, 9.103, 8.391], [0.981, 18.272, 8.391], [4.853, 2.433, 8.517], [4.853, 11.602, 8.517], [2.829, 7.018, 8.518], [2.829, 16.188, 8.518], [4.504, 8.009, 8.71], [4.504, 17.179, 8.71], [3.178, 3.425, 8.71], [3.178, 12.594, 8.71], [0.709, 1.182, 9.699], [0.709, 10.352, 9.699], [1.852, 5.767, 9.699], [1.852, 14.937, 9.699], [0.182, 6.699, 9.786], [0.182, 15.868, 9.786], [2.379, 2.114, 9.786], [2.379, 11.284, 9.786], [3.502, 4.675, 9.997], [3.502, 13.845, 9.997], [4.18, 0.09, 9.997], [4.18, 9.26, 9.997], [0.929, 4.67, 11.105], [0.941, 13.846, 11.14], [1.63, 0.077, 11.126], [1.62, 9.265, 11.134], [2.774, 6.713, 11.318], [2.778, 15.872, 11.333], [4.904, 2.114, 11.318], [4.909, 11.293, 11.327], [3.261, 1.158, 11.398], [3.266, 10.344, 11.401], [4.415, 5.769, 11.386], [4.426, 14.927, 11.411], [1.918, 8.005, 12.401], [1.924, 17.155, 12.407], [0.632, 3.412, 12.373], [0.641, 12.577, 12.409], [2.311, 2.426, 12.601], [2.32, 11.616, 12.57], [0.255, 7.012, 12.586], [0.245, 16.201, 12.607], [4.142, 4.501, 12.737], [4.144, 13.648, 12.746], [3.538, 9.076, 12.755], [3.543, 18.254, 12.754], [1.554, 4.488, 13.763], [1.524, 13.642, 13.868], [1.004, 9.041, 13.868], [1.035, 18.256, 13.821], [4.873, 2.536, 14.077], [4.868, 11.607, 14.099], [2.801, 7.067, 14.056], [2.841, 16.248, 14.104], [4.529, 7.896, 14.182], [4.552, 17.149, 14.214], [3.136, 3.372, 14.155], [3.153, 12.501, 14.174], [0.728, 1.284, 14.956], [0.668, 10.369, 15.061], [1.839, 5.815, 14.949], [1.914, 14.978, 15.021], [0.185, 6.564, 15.317], [0.296, 15.918, 15.334], [2.36, 2.112, 15.336], [2.32, 11.217, 15.293], [3.17, 4.646, 15.631], [3.362, 13.804, 15.513], [4.433, 0.157, 15.595], [4.371, 9.097, 15.628], [5.405, 24.308, 17.283], [5.359, 21.602, 17.436], [5.33, 18.976, 17.405], [5.389, 16.295, 17.302], [5.332, 13.703, 17.406], [5.329, 11.186, 17.562], [5.416, 26.985, 17.332], [7.961, 24.243, 17.41], [7.92, 21.611, 17.271], [7.889, 18.953, 17.24], [7.918, 16.386, 17.473], [7.869, 13.823, 17.375], [7.852, 11.149, 17.278], [7.964, 26.843, 17.256], [6.662, 25.592, 19.007], [6.64, 22.948, 19.049], [6.661, 20.289, 19.026], [6.622, 17.702, 19.058], [6.62, 15.066, 19.088], [6.655, 12.481, 19.098], [6.674, 9.813, 19.07], [4.106, 25.573, 19.052], [4.099, 22.938, 19.069], [4.041, 20.309, 19.054], [4.076, 17.686, 19.085], [4.087, 15.078, 19.092], [4.013, 12.464, 19.092], [4.037, 9.827, 19.085], [5.355, 24.249, 20.814], [5.355, 21.629, 20.814], [5.355, 19.009, 20.814], [5.355, 16.389, 20.814], [5.355, 13.769, 20.814], [5.355, 11.15, 20.814], [5.355, 26.869, 20.814], [7.916, 24.249, 20.814], [7.916, 21.629, 20.814], [7.916, 19.009, 20.814], [7.916, 16.389, 20.814], [7.916, 13.769, 20.814], [7.916, 11.15, 20.814], [7.916, 26.869, 20.814], [6.635, 25.559, 22.595], [6.635, 22.939, 22.595], [6.635, 20.319, 22.595], [6.635, 17.699, 22.595], [6.635, 15.079, 22.595], [6.635, 12.46, 22.595], [6.635, 9.84, 22.595], [4.075, 25.559, 22.595], [4.075, 22.939, 22.595], [4.075, 20.319, 22.595], [4.075, 17.699, 22.595], [4.075, 15.079, 22.595], [4.075, 12.46, 22.595], [4.075, 9.84, 22.595]]}, "structure_relaxed_by_DFT": {"cell_angstrom": [[5.121, 0.0, 0.0], [0.0, 18.339, 0.0], [0.0, 0.0, 28.095]], "elements": ["O", "O", "O", "O", "O", "O", "O", "O", "Ti", "Ti", "Ti", "Ti", "Ti", "Ti", "Ti", "Ti", "O", "O", "O", "O", "O", "O", "O", "O", "O", "O", "O", "O", "O", "O", "O", "O", "Ti", "Ti", "Ti", "Ti", "Ti", "Ti", "Ti", "Ti", "O", "O", "O", "O", "O", "O", "O", "O", "O", "O", "O", "O", "O", "O", "O", "O", "Ti", "Ti", "Ti", "Ti", "Ti", "Ti", "Ti", "Ti", "O", "O", "O", "O", "O", "O", "O", "O", "O", "O", "O", "O", "O", "O", "O", "O", "Ti", "Ti", "Ti", "Ti", "Ti", "Ti", "Ti", "Ti", "O", "O", "O", "O", "O", "O", "O", "O", "Cu", "Cu", "Cu", "Cu", "Cu", "Cu", "Cu", "Cu", "Cu", "Cu", "Cu", "Cu", "Cu", "Cu", "Cu", "Cu", "Cu", "Cu", "Cu", "Cu", "Cu", "Cu", "Cu", "Cu", "Cu", "Cu", "Cu", "Cu", "Cu", "Cu", "Cu", "Cu", "Cu", "Cu", "Cu", "Cu", "Cu", "Cu", "Cu", "Cu", "Cu", "Cu", "Cu", "Cu", "Cu", "Cu", "Cu", "Cu", "Cu", "Cu", "Cu", "Cu", "Cu", "Cu", "Cu", "Cu"], "positions_angstrom": [[0.576, 4.658, 5.5], [0.576, 13.828, 5.5], [1.985, 0.072, 5.5], [1.985, 9.242, 5.5], [2.926, 6.68, 5.737], [2.926, 15.849, 5.737], [4.757, 2.095, 5.736], [4.757, 11.265, 5.736], [3.199, 1.218, 6.2], [3.199, 10.387, 6.2], [4.484, 5.803, 6.2], [4.484, 14.973, 6.2], [2.072, 7.882, 6.796], [2.072, 17.052, 6.796], [0.49, 3.297, 6.796], [0.49, 12.467, 6.796], [2.233, 2.518, 7.031], [2.233, 11.688, 7.031], [0.328, 7.103, 7.031], [0.328, 16.273, 7.031], [4.106, 4.498, 7.357], [4.106, 13.668, 7.357], [3.577, 9.082, 7.356], [3.577, 18.252, 7.356], [1.58, 4.518, 8.391], [1.58, 13.688, 8.391], [0.981, 9.103, 8.391], [0.981, 18.272, 8.391], [4.853, 2.433, 8.517], [4.853, 11.602, 8.517], [2.829, 7.018, 8.518], [2.829, 16.188, 8.518], [4.504, 8.009, 8.71], [4.504, 17.179, 8.71], [3.178, 3.425, 8.71], [3.178, 12.594, 8.71], [0.709, 1.182, 9.699], [0.709, 10.352, 9.699], [1.852, 5.767, 9.699], [1.852, 14.937, 9.699], [0.182, 6.699, 9.786], [0.182, 15.868, 9.786], [2.379, 2.114, 9.786], [2.379, 11.284, 9.786], [3.502, 4.675, 9.997], [3.502, 13.845, 9.997], [4.18, 0.09, 9.997], [4.18, 9.26, 9.997], [0.938, 4.681, 11.093], [0.945, 13.856, 11.12], [1.622, 0.091, 11.108], [1.614, 9.276, 11.117], [2.765, 6.72, 11.306], [2.769, 15.88, 11.315], [4.914, 2.122, 11.308], [4.915, 11.299, 11.309], [3.264, 1.178, 11.424], [3.271, 10.356, 11.43], [4.409, 5.78, 11.416], [4.419, 14.94, 11.435], [1.895, 8.013, 12.409], [1.901, 17.164, 12.407], [0.657, 3.42, 12.383], [0.661, 12.584, 12.411], [2.327, 2.443, 12.543], [2.327, 11.63, 12.521], [0.24, 7.028, 12.53], [0.234, 16.21, 12.55], [4.145, 4.508, 12.727], [4.14, 13.658, 12.729], [3.535, 9.086, 12.745], [3.541, 18.26, 12.737], [1.551, 4.469, 13.777], [1.51, 13.633, 13.856], [1.014, 9.029, 13.866], [1.034, 18.248, 13.813], [4.891, 2.534, 14.07], [4.878, 11.614, 14.069], [2.787, 7.062, 14.039], [2.813, 16.253, 14.082], [4.507, 7.908, 14.188], [4.517, 17.166, 14.208], [3.169, 3.383, 14.175], [3.176, 12.519, 14.178], [0.733, 1.271, 14.973], [0.674, 10.378, 15.057], [1.834, 5.814, 14.961], [1.884, 14.982, 15.019], [0.178, 6.584, 15.27], [0.275, 15.934, 15.293], [2.366, 2.122, 15.297], [2.323, 11.239, 15.251], [3.238, 4.657, 15.586], [3.378, 13.825, 15.477], [4.383, 0.154, 15.547], [4.341, 9.105, 15.601], [5.411, 24.284, 17.251], [5.358, 21.594, 17.389], [5.304, 18.971, 17.373], [5.389, 16.281, 17.265], [5.348, 13.7, 17.364], [5.319, 11.187, 17.509], [5.412, 26.988, 17.307], [7.966, 24.23, 17.364], [7.917, 21.608, 17.23], [7.847, 18.955, 17.199], [7.904, 16.388, 17.426], [7.869, 13.832, 17.337], [7.841, 11.12, 17.226], [7.951, 26.83, 17.237], [6.66, 25.58, 18.959], [6.639, 22.933, 18.992], [6.645, 20.291, 18.98], [6.614, 17.702, 19.0], [6.619, 15.062, 19.034], [6.65, 12.471, 19.042], [6.666, 9.816, 19.014], [4.102, 25.568, 18.988], [4.094, 22.928, 19.011], [4.029, 20.308, 18.996], [4.062, 17.678, 19.02], [4.084, 15.076, 19.037], [4.009, 12.462, 19.017], [4.032, 9.825, 19.035], [5.35, 24.242, 20.734], [5.35, 21.622, 20.734], [5.35, 19.003, 20.734], [5.35, 16.383, 20.734], [5.35, 13.763, 20.734], [5.35, 11.143, 20.734], [5.35, 26.862, 20.734], [7.911, 24.242, 20.734], [7.911, 21.622, 20.734], [7.911, 19.003, 20.734], [7.911, 16.383, 20.734], [7.911, 13.763, 20.734], [7.911, 11.143, 20.734], [7.911, 26.862, 20.734], [6.631, 25.552, 22.514], [6.631, 22.932, 22.514], [6.631, 20.313, 22.514], [6.631, 17.693, 22.514], [6.631, 15.073, 22.514], [6.631, 12.453, 22.514], [6.631, 9.833, 22.514], [4.07, 25.552, 22.514], [4.07, 22.932, 22.514], [4.07, 20.313, 22.514], [4.07, 17.693, 22.514], [4.07, 15.073, 22.514], [4.07, 12.453, 22.514], [4.07, 9.833, 22.514]]}, "run_times": ["search of a film's placings with PET-MAD (152 atoms): 124 s on 16 vCPUs (Intel Xeon).", "r²SCAN+rVV10 relaxation of a slab, 5 runs (56 to 152 atoms): 72 to 717 s each on 16 vCPUs (AMD EPYC, Intel Xeon).", "r²SCAN+rVV10 levels of a slab (152 atoms): 165 s on 16 vCPUs (AMD EPYC)."]}